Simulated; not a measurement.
{"formula": "Zn3P2S8", "space_group": "P-4n2", "property": "point defect", "of": {"defect": "interstitial Zn"}, "method": {"name": "r²SCAN supercell at one k-point, searched from several starting structures in PBEsol, corrected for its size, and set against HSE06's band edges", "program": "VASP 6.6.1, with our DFT code for the band edges and the permittivity, and pydefect 0.10.1 for the correction"}, "notes": ["Charges from +2 to −4 were calculated, in a supercell of 52 atoms whose images lie 11.1 Å apart. There, at one mean-value k-point, away from Γ, VASP relaxed 15 defect structures with PBEsol, and then, with r²SCAN, the best at each charge that the defect held. A relaxation stops, often at its first step in the second functional, once it is predicted to gain under 4 meV more in the first or 8 meV in the second, and that gain is counted. One that runs out of steps may have up to 50 meV left. The size correction (after Kumagai and Oba) uses a static permittivity of 8.0 to 9.2 by axis.", "Each charge's spin was chosen at a k-point that splits degenerate levels, and in PBEsol unless another came close there, so a higher one may be the true one. Only its likeliest places were calculated, so a lower one may have been missed. Only the nearest neighbours are listed, so longer bonds may be left out.", "The remaining notes are on the crystal's structure and ground state.", "The gap in r²SCAN is typically 20 to 30% too narrow, by our tests."], "caution": "Some of these results are doubtful; see the notes after them.", "values": {"stable_charges": null, "transition_levels": null, "formation_energy_with_fermi_level_at_valence_band_top_eV": null, "formation_energy_with_fermi_level_in_mid_gap_eV": null}, "structure": {"cell": {"a": 7.833, "c": 9.096}, "sites": [["Zn", "2a", 0, 0, 0], ["Zn", "4h", 0, 0.5, 0.0154], ["P", "4f", 0.2423, 0.2577, 0.25], ["S", "8i", 0.0235, 0.7485, 0.8622], ["S", "8i", 0.0312, 0.237, 0.3749]], "relaxed_in": "r²SCAN", "starting_structure": "a measured one from the Crystallography Open Database"}, "ground_state": {"method": "r²SCAN", "program": "our DFT code", "energy_above_hull_meV_per_atom": 0, "magnetic_order": "none"}, "notes_on_the_results": {"notes": ["The band edges are HSE06's, by our DFT code, 3.5 eV apart. Aligned by the mean electrostatic potential, HSE06's valence-band top lies 0.44 eV below r²SCAN's, and its conduction-band bottom 0.30 eV above r²SCAN's, whose gap is 2.72 eV with the supercell's settings. Unless it is said below, a deep level stays put while those edges move, so its depth changes by that edge's shift.", "The defect's levels aren't settled, since at a charge of −3 the whole cell rearranged. Started from the same rearrangement, the perfect supercell gains nothing that matters in PBEsol, so the rearrangement is the defect's own, and reaches too far for this cell.", "The study goes on without counting those runs of the defect, so none of the numbers below is settled. As the Fermi level rises through the gap, the defect's charge goes from +2 to 0, then −1, then −2. (+2/0) lies 2.02 eV above the valence-band top and 1.43 eV below the conduction-band bottom. It takes more than one electron at once (negative U), and there the charge +1 lies 0.13 eV higher. (0/−1) lies 2.83 eV above the valence-band top and 0.63 eV below the conduction-band bottom. (−1/−2) lies 3.18 eV above the valence-band top and 0.27 eV below the conduction-band bottom.", "At a charge of +2, it has 4 S at 2.33 Å. At a charge of 0, it has 4 S at 2.22 to 2.42 Å, and one S atom has moved 1.0 Å off its site. At a charge of −1, with one unpaired electron and 82% of the atoms' spin on two S and one P, it has 4 S at 2.22 to 2.49 Å, and one S atom has moved 1.1 Å off its site. At a charge of −2, it has 4 S at 2.20 to 2.39 Å, and 2 S atoms have moved 0.6 to 0.8 Å off their sites.", "Formation energy, not settled: 2.07 eV with the Fermi level in mid-gap (−1.38 eV at the valence-band top and 1.77 eV at the conduction-band bottom), under the conditions of growth that favour the defect most, with a chemical potential, counted from the element at 0 K, of −1.82 eV for Zn, in equilibrium with solid ZnS from the Materials Project and solid Zn₄(P₂S₆)₃ from the Materials Project. Under the conditions that favour it least, it costs 0.17 eV more. Where the energy is below zero, the defect would form until it had moved the Fermi level.", "At a charge of 0 the defect can capture a hole from the valence-band top, which frees 1.90 eV. Its luminescence isn't settled, since its levels aren't, so these numbers are only for information. The atoms then move, by 4.4 amu^½ Å in mass-weighted distance, and give 0.86 eV to phonons, so the emission peaks at 1.04 eV. Of that relaxation, 0.10 eV is the correction for the cell's size, mostly for the ions' polarisation beyond it. The motion and its forces are only those within the cell. By the forces that set off that motion, the phonons' mean energy is 28 meV, and so the Huang–Rhys factor is 31. That makes the band 0.36 eV wide at half its height in the cold, and 0.52 eV at 300 K. The two states' parabolas cross 0.32 eV up, which is the classical barrier to capture without light. Any error in HSE06's gap passes into these energies. This capture is at the level (+1/0), 1.90 eV above the valence-band top and 1.56 eV below the conduction-band bottom. That isn't among the levels above, since the state at a charge of +1 misses being stable by 0.13 eV where it comes nearest. In that state, with one unpaired electron and 87% of the atoms' spin on two S and one P, it has 4 S at 2.27 to 2.37 Å.", "At a charge of −2 and −3 at least one starting structure didn't settle, or rearranged the whole cell, and is left out. That near the conduction-band bottom, and at so high a charge, (−1/−2) may not lie in the gap at all, given the error of the correction for the cell's size.", "These further numbers aren't settled. Another state at a charge of −3 isn't counted, since the whole cell rearranged. If it is counted, then by r²SCAN's own states, at +2, +1, 0, −1, −2, −3 and −4, the uncounted state at a charge of −3 misses being stable by 0.21 eV."], "on_the_method": {"known_error": "This sort of defect wasn't checked systematically, but donors' levels deeper than 0.1 eV were 0.4 eV from measured ones on average, and anion vacancies' 0.6 eV; formation energies were 0.5 eV off for Schottky and Frenkel pairs, nearly all in halides, and a like calculation of neutral oxygen vacancies was 0.8 eV off."}}, "run_times": {"this_property": ["Our DFT code, r²SCAN single point (26 atoms, 3×3×3 k-mesh): 17 s on 4 vCPUs (AMD EPYC).", "Our DFT code, HSE06 single point with band energies (26 atoms, 3×3×3 k-mesh, bands at 1 k-point): 2.6 min on 16 vCPUs (AMD EPYC).", "Our DFT code, r²SCAN single point with band energies (26 atoms, 32 k-points, bands at 4 k-points): 17 s on 4 vCPUs (AMD EPYC).", "Our DFT code, r²SCAN DFPT Γ-point phonons, permittivity and Born charges with their ground state (26 atoms, 36 k-points, further k-points of its own for the field's response): 1.7 min on 16 vCPUs (AMD EPYC).", "pydefect, finite-size charge corrections, 22 runs: 2 to 3 s each on 4 vCPUs, summing to 50 s.", "Its runs, timed or not, include those on the perfect crystal, and any on an element, but not those behind its hull of competing phases."]}}